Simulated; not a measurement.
{"formula": "SrBi2SnO6", "space_group": "R3", "property": "electric field gradients and quadrupole couplings", "method": {"name": "r²SCAN", "program": "dft", "known_error": "In our tests on 74 crystals, 83 quadrupole couplings of various elements lay typically 10% from the measured ones, and within 25% four times in five, though small ones can be far off."}, "notes": ["The gradients are for atoms at rest. Vzz is the tensor's principal value of largest size. A coupling is the size of eQVzz/h, for the isotope's tabulated quadrupole moment Q (Stone, IAEA, INDC(NDS)-0833, 2021, and for Bi arXiv:2503.19488). A site's number counts its element's sites in the structure's order. The gradients are calculated with harder PAW data than usual, which can change the gradients at elements other than Bi by about a tenth.", "Spin–orbit coupling is left out, which can move the gradients at and beside Bi and Sn. In our tests it moved some heavy elements' by next to nothing, and Bi's in Bi₂Se₃ by over half.", "The remaining notes are on the crystal's structure and ground state.", "With spin–orbit coupling a gap in r²SCAN is usually too narrow, so it needn't be nearer the real one than the gap without."], "caution": "Some of these results are doubtful; see the notes after them.", "structure": {"cell": {"a": 6.002, "c": 15.032}, "sites": [["Sr", "3a", 0, 0, 0], ["Bi", "3a", 0, 0, 0.2215], ["Bi", "3a", 0, 0, 0.7227], ["Sn", "3a", 0, 0, 0.5153], ["O", "9b", 0.0041, 0.4045, 0.7881], ["O", "9b", 0.0768, 0.6665, 0.281]], "relaxed_in": "r²SCAN", "starting_structure": "a calculated one from the Alexandria database"}, "values": {"sites": {"Sr": {"Vzz_1e21_V_per_m2": 7.57, "asymmetry": 0.0, "isotope": "87Sr", "quadrupole_coupling_size_MHz": 55.9, "highest_NQR_line_MHz": 9.31}, "Bi1": {"Vzz_1e21_V_per_m2": -8.29, "asymmetry": 0.0, "Vzz_axis": "along c", "isotope": "209Bi", "quadrupole_coupling_size_MHz": 84.6, "highest_NQR_line_MHz": 14.1}, "Bi2": {"Vzz_1e21_V_per_m2": -43.7, "asymmetry": 0.0, "Vzz_axis": "along c", "isotope": "209Bi", "quadrupole_coupling_size_MHz": 446, "highest_NQR_line_MHz": 74.3}, "Sn": {"Vzz_1e21_V_per_m2": 3.54, "asymmetry": 0.0}, "O1": {"Vzz_1e21_V_per_m2": 6.08, "asymmetry": 0.92, "isotope": "17O", "quadrupole_coupling_size_MHz": 3.76, "highest_NQR_line_MHz": 1.01}, "O2": {"Vzz_1e21_V_per_m2": -5.91, "asymmetry": 0.75, "isotope": "17O", "quadrupole_coupling_size_MHz": 3.66, "highest_NQR_line_MHz": 1.01}}}, "ground_state": {"method": "r²SCAN", "program": "dft", "energy_above_hull_meV_per_atom": 87, "magnetic_order": "none"}, "notes_on_the_results": {"notes": ["By Löwdin's projections, Bi1's p orbital along the axis of Vzz holds 0.55 electrons, and the two across it 0.53 each on average; Bi2's p orbital along the axis of Vzz holds 0.63 electrons, and the two across it 0.52 each on average. These counts move charge from anions to cations, so they compare only between sites with like neighbours, and to about 0.03 electron. In our tests an imbalance of under 0.2 electron followed the gradient poorly.", "Where the asymmetry is near 1, Vzz's sign and axis say little.", "The remaining notes are on the crystal's structure and ground state.", "Without spin–orbit coupling, a wide gap in r²SCAN of an oxide of Bi is typically within about 10% of the measured edge of absorption."]}, "run_times": {"this_property": ["r²SCAN single point with electric field gradients (10 atoms, 6×6×6 k-mesh, 800 eV cutoff): 30 s on 4 vCPUs (AMD EPYC).", "r²SCAN single point (10 atoms, 6×6×6 k-mesh): 14 s on 4 vCPUs (AMD EPYC).", "Together these used 2.9 vCPU-minutes."]}}